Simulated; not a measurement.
{"formula": "La2AgSn", "space_group": "Fm-3m", "property": "plasma frequency and Fermi velocity", "method": {"name": "r²SCAN", "program": "The DFT code and BoltzTraP2 26.3.1", "known_error": "In our tests on 28 metals, its plasma frequencies missed the measured ones by 13% in the median and were mostly too high, most of all in the magnets Fe and FeSn, at 1.7 and 2.6 times the measured."}, "notes": ["BoltzTraP2 interpolated the bands from 72 irreducible k-points. The sums over the Fermi surface are at 300 K, without spin–orbit coupling. The plasma frequency is Drude's, unscreened. All electrons are taken to have one mean free path λ, which isn't calculated. Correlations that make electrons heavier are left out.", "These are the figures of the magnetic order that is given, and can change much with that order."], "caution": "The crystal's structure or ground state is in some doubt; see the notes after the results.", "values": {"plasma_frequency_eV": 2.37, "rms_fermi_velocity_1e5_m_per_s": 3.91, "resistivity_times_mean_free_path_1e-16_ohm_m2": 40.0, "spin_polarisation_of_current_percent": 71}, "structure": {"cell": {"a": 7.796}, "sites": [["La", "8c", 0.25, 0.25, 0.25], ["Ag", "4a", 0, 0, 0], ["Sn", "4b", 0.5, 0.5, 0.5]], "relaxed_in": "r²SCAN", "starting_structure": "a calculated one from the Materials Project"}, "ground_state": {"method": "r²SCAN", "program": "dft", "energy_above_hull_meV_per_atom": 56, "magnetic_order": "ferromagnetic"}, "notes_on_the_results": {"notes": ["The mean plasma frequency is 2.19 eV for the majority spin and 0.90 eV for the minority spin, which add in squares. In these sums the two spins have 0.27 and 0.15 states per eV and atom, with root-mean-square velocities of 4.48 and 2.51 × 10⁵ m/s. With one relaxation time, the current's spin polarisation is 71%, in favour of the majority spin.", "The remaining notes are on the crystal's structure and ground state.", "DFT often gives a metal weak moments that the real one lacks, so this one's may not be real."]}, "run_times": {"this_property": ["r²SCAN single point with band energies, 2 runs (4 atoms, 12×12×12 k-mesh, spin-polarised): 20 s (bands at 72 k-points) and 23 s (bands at 35 k-points) on 4 vCPUs (AMD EPYC).", "r²SCAN single point with band energies (4 atoms, 12×12×12 k-mesh, bands at 320 k-points, spin-polarised): 12 s on 16 vCPUs (AMD EPYC).", "BoltzTraP2, band interpolation and Boltzmann transport, 2 runs (4 atoms, 7 bands): 10 s (72 irreducible k-points) and 11 s (35 irreducible k-points) on 4 vCPUs (AMD EPYC).", "Together these used 7.5 vCPU-minutes."]}}